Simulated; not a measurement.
{"formula": "Rb3Ca2PbBr9", "space_group": "P-3m1", "property": "orbital make-up of the electronic states", "method": {"name": "r²SCAN+rVV10, with Löwdin's projections of the states", "program": "our DFT code", "known_error": "In our tests on 61 crystals, our DFT code and VASP agreed within 0.05 eV on a centre and 1 point on a share nine times in ten, but another choice of orbitals often changes a share by 10 to 60% of itself, and typically moves a centre by 0.1 eV, or by 0.3 for an early metal's d and 0.7 for a metal's p."}, "notes": ["Our DFT code projects the states on free atoms' orbitals, made orthogonal by Löwdin's method, and our own script averages over energy, so counts and shares are approximate.", "A shell's centre is the mean energy of the middle 80% of its filled states, over all its element's atoms, and its marks are the means around their 10% and 90% points. Its count includes its share of the bonds, so a formally empty shell has one too.", "Energies are from the valence-band top, and states are counted down to −17 eV. A shell may have gaps between its marks, so its centre is a mean and needn't be a level. Weight in a distant band can pull a mark far out, and the centre too.", "The shares of the highest filled and the lowest empty state are means over any states that are degenerate with them. Those within 0.3 eV can differ, since a flatter band nearby can outweigh that state.", "The rest of the states lies in shells that aren't named, such as most elements' outer s, or in no orbital, as between the atoms. Most metals' empty p shells aren't projected on, so their neighbours' counts and shares take in part of that weight.", "The empty d shell of Ca is projected on for the shares, and not for the counts.", "The d shell of Ca is wide enough to take in part of the neighbours' states, so its weight in the filled states can be too high.", "These states are calculated without spin–orbit coupling, which would split Br 4p, Pb 6p and Rb 4p.", "The remaining notes are on the crystal's structure and ground state.", "Without spin–orbit coupling, the gap in r²SCAN+rVV10 of a halide of Tl or Pb is typically about 10% too narrow.", "With spin–orbit coupling a gap in r²SCAN+rVV10 is usually too narrow, so it needn't be nearer the real one than the gap without."], "values": {"filled_shells": {"Rb 4p": {"electrons_per_atom": 6.0, "centre_eV": -9.93, "lower_mark_eV": -10.0, "upper_mark_eV": -9.9}, "Pb 6s": {"electrons_per_atom": 2.0, "centre_eV": -5.83, "lower_mark_eV": -8.0, "upper_mark_eV": -0.1}, "Pb 6p": {"electrons_per_atom": 1.4, "centre_eV": null, "lower_mark_eV": null, "upper_mark_eV": -2.0}, "Br 4p": {"electrons_per_atom": 5.7, "centre_eV": -1.35, "lower_mark_eV": -2.4, "upper_mark_eV": -0.5}}, "shares_within_0.3_eV_of_the_valence_band_top_percent": {"Br 4p": 74, "Pb 6s": 20, "Ca 3d": 4, "the rest": 3}, "shares_within_0.3_eV_of_the_conduction_band_bottom_percent": {"Pb 6p": 50, "Ca 3d": 9, "Br 4p": 9, "the rest": 32}, "shares_of_the_highest_filled_state_percent": {"Br 4p": 72, "Pb 6s": 20, "Ca 3d": 6, "the rest": 2}, "shares_of_the_lowest_empty_state_percent": {"Pb 6p": 54, "Ca 3d": 8, "Br 4p": 6, "the rest": 32}}, "structure": {"cell": {"a": 8.078, "c": 9.913}, "sites": [["Rb", "1a", 0, 0, 0], ["Rb", "2d", "1/3", "2/3", 0.3334], ["Ca", "2d", "1/3", "2/3", 0.8405], ["Pb", "1b", 0, 0, 0.5], ["Br", "3e", 0.5, 0, 0], ["Br", "6i", 0.1704, 0.8296, 0.6731]], "relaxed_in": "r²SCAN+rVV10", "starting_structure": "a calculated one from the Alexandria database"}, "ground_state": {"method": "r²SCAN+rVV10", "program": "our DFT code", "energy_above_hull_meV_per_atom": 63, "magnetic_order": "none"}, "notes_on_the_results": {"notes": ["Part of Pb 6p lies far down, among the s bands, which pull its lower mark down to −13.6 eV, and can pull its centre too, which comes out at −4.28 eV, so neither is given as a value.", "The highest energy at which Rb 4p holds most of the states is −9.87 eV, and the next band begins 2.90 eV above that."]}, "run_times": {"this_property": ["Our DFT code, r²SCAN+rVV10 single point with density of states, 2 runs (15 atoms, 48 k-points, 384-point k-mesh for the density of states): 30 to 41 s each on 16 vCPUs (Intel Xeon).", "Of these, the runs added for the analysis of the shells (methods run: r²SCAN+rVV10) used 8.0 vCPU-minutes.", "Of these, the runs added for the analysis of the band edges (methods run: r²SCAN+rVV10) used 11 vCPU-minutes.", "A calculation may also rest on runs that weren't added for it."]}}